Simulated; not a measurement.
{"formula": "La2Ti2O7", "space_group": "Fd-3m", "property": "lattice thermal conductivity", "of": {"temperature_K": 300}, "method": {"name": "harmonic phonons by finite displacements in r²SCAN", "program": "Our DFT code for the forces and phonopy 4.13 for the interpolation, with our own scripts for the force constants and sums", "known_error": "In our tests of r²SCAN, 11 of 136 crystals with a measured structure had an imaginary mode, and in 7 crystals whose lowest mode was at 20i to 73i cm⁻¹, VASP's lay within 9 cm⁻¹ of it."}, "notes": ["The remaining notes are on the crystal's structure and ground state.", "In a wide-gap oxide of Ti, V, Nb, Ta, Mo or W, the gap in r²SCAN is typically 0 to 15% below the measured edge of absorption, by our tests."], "caution": "The crystal's structure or ground state is in some doubt; see the notes after the results.", "values": {"conductivity_W_per_m_K": null}, "structure": {"origin_choice": 2, "cell": {"a": 10.428}, "sites": [["La", "16c", 0, 0, 0], ["Ti", "16d", 0.5, 0.5, 0.5], ["O", "8a", 0.125, 0.125, 0.125], ["O", "48f", 0.428, 0.125, 0.125]], "relaxed_in": "r²SCAN", "starting_structure": "a calculated one from the Open Quantum Materials Database"}, "ground_state": {"method": "r²SCAN", "program": "our DFT code", "energy_above_hull_meV_per_atom": 62, "magnetic_order": "none"}, "notes_on_the_results": {"notes": ["No conductivity was calculated, since the Boltzmann equation needs every phonon to be real.", "There are imaginary modes at 3 of the 3 wavevectors that were calculated. The lowest calculated mode is 98i cm⁻¹ at L. It has 98% of its kinetic energy on Ti, and moves the atoms mostly across the wavevector. Ti moves furthest. So the crystal would distort at 0 K, unless zero-point motion prevents it. Heat can make such a structure stable, which harmonic phonons can't show.", "The remaining notes are on the crystal's structure and ground state.", "The crystal lies 62 meV per atom above another structure of this formula, a measured one (COD 1001022) in space group P2_1."]}, "run_times": {"this_property": ["Our DFT code, r²SCAN single point (22 atoms, 4×4×4 k-mesh): 11 s on 4 vCPUs (AMD EPYC).", "Our DFT code, r²SCAN single point, 19 runs: from 8 s (22 atoms, 4×4×4 k-mesh) to 34 s (44 atoms, 32 k-points) on 16 vCPUs, summing to 5.9 min.", "Our DFT code, r²SCAN DFPT permittivity and Born charges with their ground state (22 atoms, 3×3×3 k-mesh, further k-points of its own for the field's response): 11 s on 16 vCPUs (AMD EPYC).", "phonopy, phonon spectrum and thermal properties from given force constants (22 atoms): 4 s on 4 vCPUs (AMD EPYC).", "phonopy, phonon density of states from given force constants (22 atoms): 2 s on 4 vCPUs (AMD EPYC).", "Together these used 99 vCPU-minutes."]}}